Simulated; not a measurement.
{"formula": "Y2NiMnO6", "space_group": "P2_1/c", "property": "electronic permittivity and Born charges", "method": {"name": "HSE06 perturbation theory, with the ions held, on the structure from r²SCAN+U (U = 2.4 eV on Ni and 1.7 eV on Mn), in its magnetic order", "program": "dft", "known_error": "In our tests of HSE06 on 15 magnetic insulators, beside four in which it gave no value or didn't finish, the electronic permittivity was typically 6% from the measured one, and no crystal's mean error was much over 10%, except in two compounds of Eu, whose values were 20 and 51% too high."}, "notes": ["The indices and the reflectance, at normal incidence, hold well below the gap and above the vibrations, and the polarisability is by Clausius and Mossotti's relation. A single permittivity is a mean over directions, and the single index and the reflectance follow from the mean electronic permittivity. The principal indices are listed lowest first, and the birefringence is their spread.", "Tensors have x along a and y in the plane of a and b, and a Born tensor is that of the atom at its site's listed position, with a row for each direction of the field. An element's sites are numbered in the structure's order.", "The structure's stability wasn't tested in HSE06.", "The remaining notes are on the crystal's structure and ground state.", "In our tests on oxides, the gap in r²SCAN with a U missed measured ones by 0.5 eV on average, and was about as often too wide as too narrow.", "r²SCAN+U can choose the wrong magnetic order, or give one to a crystal that really has none."], "structure": {"cell": {"a": 5.225, "b": 5.543, "c": 9.104, "beta": 124.6}, "sites": [["Y", "4e", 0.2303, 0.0707, 0.7489], ["Ni", "2a", 0, 0, 0], ["Mn", "2d", 0.5, 0, 0.5], ["O", "4e", 0.1515, 0.1874, 0.4488], ["O", "4e", 0.2613, 0.7084, 0.444], ["O", "4e", 0.3637, 0.035, 0.2582]], "relaxed_in": "r²SCAN+U (U = 2.4 eV on Ni and 1.7 eV on Mn)", "starting_structure": "a calculated one from the Materials Project"}, "values": {"electronic_permittivity": 5.29, "refractive_index": 2.3, "principal_refractive_indices": [2.271, 2.301, 2.326], "birefringence": 0.055, "reflectance_below_the_gap": 0.155, "electronic_polarisability_Å3_per_formula_unit": 15.2, "electronic_permittivity_tensor": [[5.27, 0, 0.05], [0, 5.41, 0], [0.05, 0, 5.18]], "born_charges_e": [{"site": "Y", "mean": 3.89, "tensor": [[3.99, 0.21, 0.21], [0.24, 3.96, 0.1], [-0.13, 0.38, 3.72]]}, {"site": "Ni", "mean": 2.3, "tensor": [[2.2, 0.18, -0.17], [-0.12, 2.43, 0.04], [0.22, 0.09, 2.26]]}, {"site": "Mn", "mean": 4.11, "tensor": [[4.05, 0.36, 0.36], [-0.06, 4.18, -0.13], [-0.23, -0.11, 4.11]]}, {"site": "O1", "mean": -2.35, "tensor": [[-2.79, 0.52, -0.19], [0.67, -2.35, 0.19], [-0.15, -0.01, -1.9]]}, {"site": "O2", "mean": -2.39, "tensor": [[-2.18, -0.73, -0.43], [-0.53, -3.12, -0.54], [-0.25, -0.34, -1.87]]}, {"site": "O3", "mean": -2.36, "tensor": [[-2.15, 0.25, 0.32], [0.34, -1.79, 0.2], [0.53, 0.26, -3.13]]}]}, "ground_state": {"method": "r²SCAN+U", "program": "dft", "energy_above_hull_meV_per_atom": 0, "magnetic_order": "ferromagnetic"}, "run_times": {"this_property": ["HSE06 single point (20 atoms, 24 k-points, spin-polarised): 35 s on 16 vCPUs (AMD EPYC).", "HSE06 DFPT permittivity and Born charges with their ground state (20 atoms, 24 k-points, 192-point k-mesh for the field's response in a reduced basis, 18-point k-mesh for the exact exchange in that response, spin-polarised): 64 min on 32 vCPUs (AMD EPYC).", "Together these used 34 vCPU-hours."]}}